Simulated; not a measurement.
{"formula": "LaAgMgTe3", "space_group": "P2_1/m", "property": "electronic permittivity and Born charges", "method": {"name": "HSE06 perturbation theory, with the ions held, on the structure from r²SCAN+rVV10", "program": "dft", "known_error": "In our tests of HSE06 on 19 crystals without moments, the electronic permittivity was typically 2% from the measured one, and at worst 35% too low."}, "notes": ["The indices and the reflectance, at normal incidence, hold well below the gap and above the vibrations, and the polarisability is by Clausius and Mossotti's relation. A single permittivity is a mean over directions, and the single index and the reflectance follow from the mean electronic permittivity. The principal indices are listed lowest first, and the birefringence is their spread.", "Tensors have x along a and y in the plane of a and b, and a Born tensor is that of the atom at its site's listed position, with a row for each direction of the field. An element's sites are numbered in the structure's order.", "The structure's stability wasn't tested in HSE06.", "The values leave out spin–orbit coupling.", "The remaining notes are on the crystal's structure and ground state.", "r²SCAN+rVV10 puts Cu's and Ag's filled d levels too high, so such a compound's gap is typically 0.6 to 1.1 eV too narrow, and can close.", "With spin–orbit coupling a gap in r²SCAN+rVV10 is usually too narrow, so it needn't be nearer the real one than the gap without."], "caution": "Some of these results are doubtful; see the notes after them.", "structure": {"cell": {"a": 8.471, "b": 4.33, "c": 9.652, "beta": 103.38}, "sites": [["Ag", "2e", 0.0807, 0.25, 0.0793], ["La", "2e", 0.1935, 0.25, 0.749], ["Mg", "2e", 0.6661, 0.25, 0.6583], ["Te", "2e", 0.0952, 0.25, 0.3721], ["Te", "2e", 0.5727, 0.25, 0.3503], ["Te", "2e", 0.726, 0.25, 0.9812]], "relaxed_in": "r²SCAN+rVV10", "starting_structure": "a calculated one from the Alexandria database"}, "values": {"electronic_permittivity": 9.17, "refractive_index": 3.03, "principal_refractive_indices": [2.943, 3.05, 3.091], "birefringence": 0.149, "reflectance_below_the_gap": 0.254, "electronic_polarisability_Å3_per_formula_unit": 30.1, "electronic_permittivity_tensor": [[8.93, 0, -0.32], [0, 9.56, 0], [-0.32, 0, 9.03]], "born_charges_e": [{"site": "Ag", "mean": 0.79, "tensor": [[0.76, 0, 0.04], [0, 0.93, 0], [0.02, 0, 0.69]]}, {"site": "La", "mean": 4.23, "tensor": [[3.75, 0, -0.57], [0, 5.0, 0], [-0.21, 0, 3.95]]}, {"site": "Mg", "mean": 2.76, "tensor": [[2.85, 0, 0.11], [0, 2.73, 0], [0.06, 0, 2.69]]}, {"site": "Te1", "mean": -2.63, "tensor": [[-2.41, 0, -0.25], [0, -2.84, 0], [-0.25, 0, -2.65]]}, {"site": "Te2", "mean": -2.68, "tensor": [[-3.13, 0, 0.5], [0, -3.07, 0], [0.33, 0, -1.85]]}, {"site": "Te3", "mean": -2.47, "tensor": [[-1.82, 0, 0.18], [0, -2.76, 0], [0.05, 0, -2.83]]}]}, "ground_state": {"method": "r²SCAN+rVV10", "program": "dft", "energy_above_hull_meV_per_atom": 30, "magnetic_order": "none"}, "notes_on_the_results": {"notes": ["Those differ slightly, which adds to the error of any difference between the runs, and can by itself fail a check.", "The field's k-mesh was a little too coarse. So HSE06's response is corrected by two thirds of the change that r²SCAN shows from that mesh to a converged one, since HSE06's electronic permittivity changed by about that share in our tests. Uncorrected, the mean electronic permittivity is 8.92.", "Where the gap without exact exchange is narrow or closed, as it is here, HSE06's electronic permittivity can be far off."]}, "run_times": {"this_property": ["HSE06 single point (12 atoms, 30 k-points): 21 s on 16 vCPUs (Intel Xeon).", "HSE06 DFPT permittivity and Born charges with their ground state (12 atoms, 30 k-points): 15 min on 32 vCPUs (Intel Xeon).", "r²SCAN DFPT permittivity and Born charges with their ground state (12 atoms, 30 k-points): 2.2 min on 16 vCPUs (Intel Xeon).", "r²SCAN DFPT permittivity and Born charges with their ground state (12 atoms, 72 k-points, further k-points of its own for the field's response): 2.1 min on 16 vCPUs (Intel Xeon).", "Together these used 9.2 vCPU-hours."]}}